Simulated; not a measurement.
{"material": "PdCoO₂ on ZnO(0001)", "family": "contacts to zinc oxide and gallium oxide", "design": {"semiconductor": "ZnO", "face": "(0001)", "contact": "PdCoO2"}, "name": "PdCoO₂ on ZnO(0001)", "semiconductor": "ZnO", "semiconductor_face": "(0001)", "contact": "PdCoO2", "contact_structure": "delafossite", "contact_space_group": "R-3m", "spin": "none, so any magnetic order is left out", "terminating_element": null, "segregated_element": null, "method": "Periodic cells of alternating semiconductor and contact, each with two interfaces and its own orientation of the contact, which takes the strain. The learned potential PET-MAD chose each cell's endings and arrangement. Our DFT code then relaxed all but the semiconductor's middle in r²SCAN (PAW, 480 eV). A barrier joins r²SCAN's Fermi level to the bulk's HSE06 band edges through the electrostatic potential in that middle, with spin–orbit coupling in the valence edge. It is the named face's, and the interface energy is the mean of that face's and the opposite one's. The interface energy is against the bulk semiconductor and the strained contact, whose strain energy is the learned potential's, at the chemical potentials given, which are in the middle of any range that is left free, and against the pure element for any added atoms. That with no reservoir has each cell at the potentials that favour it least, of those that the two crystals allow. A relaxation has settled once its forces are under 0.12 eV/Å and the next step promises under 0.03 eV, or once they are under 0.35 eV/Å and two steps have gained under 0.03 eV.", "check_against_measurements": {"summary": "This method failed its comparison with measurements on such contacts. Against published electron barriers of 28 contacts on ZnO and β-Ga₂O₃, it was 0.57 eV off (root mean square), and 0.28 eV too low on average. The difference between two contacts was 0.75 eV off, which is worse than the 0.25 eV of predicting none, as it makes barriers vary with the metal far more than measured ones do. Compounds and interface energies are unchecked. That comparison came before the search was made to favour stoichiometric faces, and a rerun of most of its cases was still worse than predicting none. The calculated gaps of ZnO and β-Ga₂O₃ are only 2.50 and 4.19 eV, against a measured 3.35 (as quoted in Allen's thesis, University of Canterbury, 2008) and 4.88 (as quoted by Mock et al., Physical Review B 96, 245205, 2017), so hole barriers are probably too low. So these values are this method's, and aren't known to be a real contact's.", "properties": {}}, "notes": ["on this polar face the barrier is rough, as the potential's slope in the semiconductor's middle is followed in a straight line to the face", "every interface is clean and at 0 K; the search lets the outer 3 to 4 Å of each crystal mix, which for a reactive metal can take up most or all of the contact, as that may be only 11 Å thick", "the search is short and can miss the lowest arrangement, and the barriers have no image lowering or band bending", "the k-mesh is shifted to leave out the zone's centre, so states at a band's very edge aren't sampled; a negative barrier means that the Fermi level lies in the band, and its size is rough", "VASP supplied the band edges' small steps from the k-mesh to the true extrema, and the spin–orbit shift", "the search could add or remove outer atoms, so the element that meets the contact needn't be the one that usually ends this face"], "caution": "Some of these results are doubtful; see the notes after them.", "electron_barrier_eV": 1.3, "hole_barrier_eV": 1.2, "hse06_band_gap_eV": 2.5, "interface_energy_J_per_m2": -0.08, "interface_energy_with_no_reservoir_J_per_m2": 1.86, "values_are": "means over the cells", "cells_without_a_result": 0, "barrier_standard_error_eV": 0.19, "barrier_standard_error_is": "from the 0.27 eV by which such a contact's cells usually scatter", "chemical_potentials_against_the_elements_eV": {"Zn": -2.55, "O": -0.72, "Pd": -1.44, "Co": -1.44}, "cells": [{"contact_face": "(0001)", "contact_strains_percent": [-0.7, -0.7], "area_angstrom2": 27.3, "formula": "Co12O51Pd8Zn28", "electron_barrier_eV": 1.39, "hole_barrier_eV": 1.11, "interface_energy_J_per_m2": -0.21, "rough_electron_barrier_at_the_opposite_face_eV": 1.7, "k_mesh": [6, 6, 1], "largest_force_eV_per_angstrom": 0.043, "relaxation_settled": true, "thickest_mixed_layer_angstrom": 0.0, "contact_atoms": 44, "contact_atoms_over_3.6_angstrom_from_the_semiconductors": 28, "structure_from_the_learned_potential": {"lattice_angstrom": [[0.0, 5.61, 0.0], [-4.858, -2.805, 0.0], [0.84, 2.326, 40.359]], "species": ["O", "O", "O", "O", "Co", "Co", "Co", "Co", "O", "O", "O", "O", "Zn", "O", "O", "O", "Zn", "Zn", "Zn", "O", "O", "O", "Zn", "Zn", "Zn", "O", "O", "O", "Zn", "Zn", "Zn", "O", "O", "O", "Zn", "Zn", "Zn", "O", "O", "O", "Zn", "Zn", "Zn", "O", "O", "O", "Zn", "Zn", "Zn", "O", "O", "O", "Zn", "Zn", "Zn", "O", "O", "O", "Zn", "Zn", "Zn", "O", "O", "O", "Zn", "Zn", "Zn", "O", "O", "O", "O", "Co", "Co", "Co", "Co", "O", "O", "O", "O", "Pd", "Pd", "Pd", "Pd", "O", "O", "O", "O", "Co", "Co", "Co", "Co", "O", "O", "O", "O", "Pd", "Pd", "Pd", "Pd"], "cartesian_positions_angstrom": [[-0.036, 0.009, -15.88], [-0.064, 2.814, -15.845], [-2.451, -1.416, -15.846], [-2.452, 1.436, -15.846], [-4.081, 1.404, -14.908], [-4.081, -1.386, -14.908], [-1.665, 0.01, -14.908], [-1.657, 2.814, -14.822], [-3.276, 0.009, -13.992], [-3.34, 2.812, -13.904], [-0.815, 4.272, -13.903], [-0.813, 1.356, -13.903], [-0.043, 0.014, -12.545], [-0.011, 0.002, -10.711], [-1.626, 2.806, -10.506], [-3.247, 0.001, -10.538], [-3.199, 1.842, -10.12], [-0.006, 1.927, -10.113], [-1.679, 4.648, -10.111], [-3.264, 1.881, -8.073], [-0.004, 1.852, -8.069], [-1.61, 4.689, -8.068], [-3.246, 0.003, -7.545], [-1.627, 2.805, -7.554], [-0.007, 5.611, -7.487], [-3.242, 0.002, -5.517], [-0.003, 0.002, -5.481], [-1.622, 2.806, -5.522], [-0.004, 1.879, -4.929], [-1.63, 4.67, -4.929], [-3.234, 1.867, -4.928], [0.0, 1.87, -2.929], [-1.619, 4.675, -2.929], [-3.239, 1.87, -2.929], [-3.239, 0.0, -2.296], [0.0, 0.0, -2.296], [-1.619, 2.805, -2.296], [-3.239, 0.0, -0.316], [0.0, 0.0, -0.316], [-1.619, 2.805, -0.316], [0.0, 1.87, 0.316], [-1.619, 4.675, 0.316], [-3.239, 1.87, 0.316], [0.0, 1.87, 2.296], [-1.619, 4.675, 2.296], [-3.239, 1.87, 2.296], [-3.239, 0.0, 2.929], [0.0, 0.0, 2.929], [-1.619, 2.805, 2.929], [-3.24, 0.001, 4.907], [-0.0, -0.0, 4.907], [-1.619, 2.806, 4.907], [-0.001, 1.868, 5.536], [-1.621, 4.675, 5.537], [-3.238, 1.87, 5.537], [-1.624, -0.93, 7.512], [-3.233, 1.874, 7.511], [0.0, 1.865, 7.511], [0.0, 5.603, 8.148], [-3.246, 0.004, 8.148], [-1.613, 2.81, 8.147], [-4.857, 2.774, 10.114], [-3.268, 0.014, 10.114], [-1.594, 2.823, 10.114], [-1.633, -0.924, 10.778], [-0.004, 1.854, 10.78], [-3.224, 1.874, 10.78], [-4.858, 0.939, 12.655], [-0.007, 0.991, 12.666], [-2.471, 2.31, 12.666], [-2.381, -0.483, 12.666], [-1.615, 3.733, 13.641], [-1.62, 0.938, 13.641], [-4.06, 2.342, 13.642], [-4.043, -0.455, 13.642], [-3.24, 0.946, 14.604], [-0.803, 2.337, 14.604], [-0.817, -0.469, 14.604], [-3.239, -1.867, 14.605], [-0.807, 2.336, 16.593], [-3.239, 0.941, 16.593], [-0.814, -0.469, 16.593], [-3.239, -1.869, 16.592], [-0.812, 2.338, 18.593], [-3.241, 0.936, 18.593], [-0.813, -0.467, 18.593], [-3.241, -1.87, 18.593], [-4.862, 0.936, 19.557], [-2.432, 2.338, 19.558], [-4.862, -1.87, 19.557], [-2.432, -0.467, 19.557], [-4.05, 2.338, 20.522], [-1.623, 3.739, 20.522], [-4.052, -0.467, 20.514], [-1.623, 0.937, 20.522], [-1.618, 0.925, 22.524], [-4.052, -0.469, 22.509], [-1.618, 3.747, 22.525], [-4.061, 2.336, 22.524]]}, "structure_relaxed_in_r2scan": {"lattice_angstrom": [[0.0, 5.61, 0.0], [-4.858, -2.805, 0.0], [0.84, 2.324, 40.388]], "species": ["O", "O", "O", "O", "Co", "Co", "Co", "Co", "O", "O", "O", "O", "Zn", "O", "O", "O", "Zn", "Zn", "Zn", "O", "O", "O", "Zn", "Zn", "Zn", "O", "O", "O", "Zn", "Zn", "Zn", "O", "O", "O", "Zn", "Zn", "Zn", "O", "O", "O", "Zn", "Zn", "Zn", "O", "O", "O", "Zn", "Zn", "Zn", "O", "O", "O", "Zn", "Zn", "Zn", "O", "O", "O", "Zn", "Zn", "Zn", "O", "O", "O", "Zn", "Zn", "Zn", "O", "O", "O", "O", "Co", "Co", "Co", "Co", "O", "O", "O", "O", "Pd", "Pd", "Pd", "Pd", "O", "O", "O", "O", "Co", "Co", "Co", "Co", "O", "O", "O", "O", "Pd", "Pd", "Pd", "Pd"], "cartesian_positions_angstrom": [[-0.036, 0.009, -15.886], [-0.062, 2.814, -15.852], [-2.452, -1.416, -15.852], [-2.452, 1.435, -15.852], [-4.081, 1.407, -14.912], [-4.081, -1.388, -14.912], [-1.661, 0.009, -14.912], [-1.655, 2.814, -14.831], [-3.275, 0.009, -13.997], [-3.336, 2.814, -13.898], [-0.815, 4.271, -13.897], [-0.814, 1.358, -13.898], [-0.037, 0.01, -12.559], [-0.012, 0.003, -10.702], [-1.628, 2.808, -10.542], [-3.248, 0.002, -10.542], [-3.202, 1.847, -10.117], [-0.01, 1.926, -10.11], [-1.675, 4.649, -10.109], [-3.261, 1.88, -8.089], [-0.006, 1.854, -8.086], [-1.611, 4.686, -8.085], [-3.246, 0.003, -7.528], [-1.627, 2.806, -7.531], [-0.006, 5.612, -7.48], [-3.242, 0.001, -5.526], [-0.004, 0.001, -5.496], [-1.623, 2.806, -5.528], [-0.004, 1.878, -4.912], [-1.629, 4.672, -4.912], [-3.236, 1.868, -4.912], [0.0, 1.87, -2.929], [-1.619, 4.675, -2.929], [-3.239, 1.87, -2.929], [-3.239, 0.0, -2.296], [0.0, 0.0, -2.296], [-1.619, 2.805, -2.296], [-3.239, 0.0, -0.316], [0.0, 0.0, -0.316], [-1.619, 2.805, -0.316], [0.0, 1.87, 0.316], [-1.619, 4.675, 0.316], [-3.239, 1.87, 0.316], [0.0, 1.87, 2.296], [-1.619, 4.675, 2.296], [-3.239, 1.87, 2.296], [-3.239, 0.0, 2.929], [0.0, 0.0, 2.929], [-1.619, 2.805, 2.929], [-3.24, 0.0, 4.905], [-0.001, -0.001, 4.905], [-1.619, 2.806, 4.905], [-0.001, 1.868, 5.532], [-1.621, 4.676, 5.532], [-3.238, 1.871, 5.532], [-1.626, -0.931, 7.507], [-3.234, 1.873, 7.507], [-0.002, 1.863, 7.507], [-0.001, 5.601, 8.136], [-3.248, 0.004, 8.136], [-1.614, 2.81, 8.136], [-4.858, 2.773, 10.109], [-3.269, 0.014, 10.108], [-1.595, 2.822, 10.108], [-1.635, -0.922, 10.759], [-0.006, 1.852, 10.759], [-3.223, 1.875, 10.76], [-4.86, 0.937, 12.654], [-0.007, 0.983, 12.664], [-2.469, 2.312, 12.664], [-2.389, -0.484, 12.664], [-1.617, 3.734, 13.644], [-1.621, 0.937, 13.642], [-4.059, 2.34, 13.644], [-4.046, -0.458, 13.643], [-3.242, 0.941, 14.608], [-0.807, 2.338, 14.608], [-0.815, -0.468, 14.608], [-3.241, -1.868, 14.607], [-0.811, 2.337, 16.595], [-3.243, 0.938, 16.595], [-0.815, -0.469, 16.595], [-3.242, -1.87, 16.594], [-0.814, 2.336, 18.6], [-3.243, 0.934, 18.6], [-0.814, -0.468, 18.6], [-3.243, -1.871, 18.6], [-4.863, 0.934, 19.567], [-2.434, 2.337, 19.568], [-4.862, -1.871, 19.567], [-2.433, -0.468, 19.567], [-4.051, 2.337, 20.536], [-1.624, 3.738, 20.536], [-4.053, -0.468, 20.528], [-1.624, 0.936, 20.536], [-1.62, 0.925, 22.543], [-4.054, -0.469, 22.526], [-1.62, 3.746, 22.543], [-4.063, 2.336, 22.543]]}}, {"contact_face": "(0001)", "contact_strains_percent": [1.1, 1.1], "area_angstrom2": 63.6, "formula": "Co28O117Pd18Zn63", "electron_barrier_eV": 1.21, "hole_barrier_eV": 1.29, "interface_energy_J_per_m2": 0.05, "rough_electron_barrier_at_the_opposite_face_eV": 1.87, "depth_of_the_deepest_atom_whose_bonding_differs_from_the_bulks_angstrom": 5.3, "k_mesh": [4, 4, 1], "largest_force_eV_per_angstrom": 0.064, "relaxation_settled": true, "thickest_mixed_layer_angstrom": 0.0, "contact_atoms": 100, "contact_atoms_over_3.6_angstrom_from_the_semiconductors": 67, "structure_from_the_learned_potential": {"lattice_angstrom": [[-1.619, 8.415, 0.0], [-6.478, -5.61, 0.0], [-2.234, -1.29, 39.404]], "species": ["O", "O", "O", "O", "O", "O", "O", "O", "O", "Co", "Co", "Co", "Co", "Co", "Co", "Co", "Co", "Co", "O", "O", "O", "O", "O", "O", "O", "O", "O", "Co", "Zn", "Zn", "O", "O", "O", "Zn", "O", "Zn", "O", "O", "O", "Zn", "Zn", "Zn", "Zn", "O", "O", "O", "O", "Zn", "O", "Zn", "Zn", "O", "O", "Zn", "Zn", "Zn", "O", "O", "O", "O", "O", "O", "O", "Zn", "Zn", "Zn", "Zn", "Zn", "Zn", "Zn", "O", "O", "O", "O", "O", "O", "O", "Zn", "Zn", "Zn", "Zn", "Zn", "Zn", "Zn", "O", "O", "O", "O", "O", "O", "O", "Zn", "Zn", "Zn", "Zn", "Zn", "Zn", "Zn", "O", "O", "O", "O", "O", "O", "O", "Zn", "Zn", "Zn", "Zn", "Zn", "Zn", "Zn", "O", "O", "O", "O", "O", "O", "O", "Zn", "Zn", "Zn", "Zn", "Zn", "Zn", "Zn", "O", "O", "O", "O", "O", "O", "O", "Zn", "Zn", "Zn", "Zn", "Zn", "Zn", "Zn", "O", "O", "O", "O", "O", "O", "O", "Zn", "Zn", "Zn", "Zn", "Zn", "Zn", "Zn", "O", "O", "O", "O", "O", "O", "O", "O", "O", "Co", "Co", "Co", "Co", "Co", "Co", "Co", "Co", "Co", "O", "O", "O", "O", "O", "O", "O", "O", "O", "Pd", "Pd", "Pd", "Pd", "Pd", "Pd", "Pd", "Pd", "Pd", "O", "O", "O", "O", "O", "O", "O", "O", "O", "Co", "Co", "Co", "Co", "Co", "Co", "Co", "Co", "Co", "O", "O", "O", "O", "O", "O", "O", "O", "O", "Pd", "Pd", "Pd", "Pd", "Pd", "Pd", "Pd", "Pd", "Pd"], "cartesian_positions_angstrom": [[-1.561, 6.568, -15.031], [-3.711, 4.675, -14.988], [-5.877, 2.827, -14.988], [-4.802, -2.772, -14.978], [-2.644, -0.91, -14.983], [-5.313, 0.042, -14.974], [-0.5, 0.985, -14.973], [-1.008, 3.768, -14.965], [-3.179, 1.901, -14.927], [-3.193, 6.24, -14.086], [-7.505, 2.542, -14.08], [-6.934, -0.279, -14.069], [-5.344, 4.379, -14.043], [-4.25, -1.216, -14.023], [-6.416, -3.089, -14.0], [-2.628, 3.444, -13.983], [-2.114, 0.654, -13.985], [-4.793, 1.6, -13.985], [-5.341, -4.349, -13.134], [-0.986, -0.697, -13.113], [-2.032, 5.111, -13.102], [-1.551, 2.2, -13.118], [-3.173, -2.506, -13.102], [-3.732, 0.335, -13.117], [-6.532, 1.292, -13.095], [-4.258, 3.166, -13.118], [-5.849, -1.491, -13.078], [-1.64, 6.58, -11.768], [-4.808, 4.837, -11.022], [-5.134, -0.935, -11.014], [-3.043, 5.819, -10.738], [-6.815, 0.134, -10.689], [-1.646, 8.11, -10.64], [-6.495, -3.895, -10.406], [-4.877, -2.783, -10.457], [-3.332, 1.861, -10.165], [-1.646, 2.706, -10.477], [-4.84, 3.015, -10.438], [-3.538, -0.027, -10.431], [-1.721, 4.506, -9.961], [-1.896, -0.836, -9.971], [-6.332, 1.977, -9.962], [-4.822, -2.784, -8.279], [-6.482, -3.83, -8.284], [-1.65, 4.659, -8.016], [-1.646, -0.906, -8.025], [-6.462, 1.866, -8.011], [-1.567, 2.722, -7.575], [-3.245, 1.86, -8.066], [-4.822, 2.872, -7.53], [-3.336, -0.0, -7.515], [-4.928, -0.932, -7.949], [-4.821, 4.71, -7.991], [-6.503, -0.016, -7.471], [-8.092, 2.821, -7.498], [-3.265, 5.633, -7.459], [-4.868, -2.809, -5.421], [-6.494, 0.017, -5.468], [-3.238, 0.009, -5.494], [-4.847, 2.804, -5.503], [-0.008, 0.0, -5.512], [-1.61, 2.788, -5.556], [-3.219, 5.613, -5.465], [-6.454, -3.727, -4.942], [-1.614, 4.645, -4.925], [-4.864, -0.966, -4.972], [-6.47, 1.886, -4.924], [-1.629, -0.928, -4.919], [-3.231, 1.875, -4.933], [-4.888, 4.693, -4.967], [-6.478, -3.74, -2.929], [-1.619, 4.675, -2.929], [-4.858, -0.935, -2.929], [-6.478, 1.87, -2.929], [-1.619, -0.935, -2.929], [-3.239, 1.87, -2.929], [-4.858, 4.675, -2.929], [-4.858, -2.805, -2.296], [-6.478, 0.0, -2.296], [-3.239, 0.0, -2.296], [-4.858, 2.805, -2.296], [0.0, 0.0, -2.296], [-1.619, 2.805, -2.296], [-3.239, 5.61, -2.296], [-4.858, -2.805, -0.316], [-6.478, 0.0, -0.316], [-3.239, 0.0, -0.316], [-4.858, 2.805, -0.316], [0.0, 0.0, -0.316], [-1.619, 2.805, -0.316], [-3.239, 5.61, -0.316], [-6.478, -3.74, 0.316], [-1.619, 4.675, 0.316], [-4.858, -0.935, 0.316], [-6.478, 1.87, 0.316], [-1.619, -0.935, 0.316], [-3.239, 1.87, 0.316], [-4.858, 4.675, 0.316], [-6.478, -3.74, 2.296], [-1.619, 4.675, 2.296], [-4.858, -0.935, 2.296], [-6.478, 1.87, 2.296], [-1.619, -0.935, 2.296], [-3.239, 1.87, 2.296], [-4.858, 4.675, 2.296], [-4.858, -2.805, 2.929], [-6.478, 0.0, 2.929], [-3.239, 0.0, 2.929], [-4.858, 2.805, 2.929], [0.0, 0.0, 2.929], [-1.619, 2.805, 2.929], [-3.239, 5.61, 2.929], [-4.857, -2.806, 4.91], [-6.481, -0.002, 4.912], [-3.24, -0.002, 4.91], [-4.856, 2.802, 4.912], [-0.0, 0.003, 4.912], [-1.62, 2.804, 4.911], [-3.24, 5.611, 4.91], [-6.477, -3.737, 5.537], [-1.625, 4.672, 5.537], [-4.86, -0.938, 5.534], [-6.478, 1.868, 5.533], [-1.62, -0.935, 5.534], [-3.236, 1.865, 5.537], [-4.858, 4.672, 5.534], [-4.855, 4.669, 7.509], [-1.618, -0.932, 7.509], [-4.863, -0.938, 7.509], [-6.478, 1.868, 7.51], [-1.636, 4.671, 7.514], [-6.471, -3.726, 7.514], [-3.229, 1.855, 7.514], [-6.488, -0.009, 8.133], [-6.479, -5.6, 8.132], [-4.848, 2.797, 8.133], [-1.62, 2.803, 8.154], [-3.244, -0.015, 8.155], [-3.249, 5.618, 8.155], [-4.845, -2.805, 8.156], [-6.518, -0.01, 10.1], [-6.465, -5.577, 10.099], [-4.835, 2.77, 10.1], [-3.26, -0.05, 10.124], [-3.27, 5.646, 10.124], [-4.81, -2.803, 10.124], [-1.621, 2.801, 10.13], [-6.48, 1.865, 10.683], [-1.666, 4.695, 10.783], [-3.239, 1.814, 10.784], [-6.435, -3.718, 10.782], [-4.894, -0.948, 10.801], [-1.611, -0.906, 10.799], [-4.835, 4.644, 10.801], [-5.881, -0.956, 12.654], [-4.346, 3.789, 12.654], [-1.126, -0.058, 12.654], [-5.458, -3.759, 12.659], [-2.129, 5.557, 12.658], [-3.766, 0.976, 12.659], [-3.245, -1.88, 12.654], [-6.483, 1.86, 12.664], [-1.626, 2.794, 12.723], [-1.621, 7.142, 13.61], [-5.96, 3.421, 13.61], [-5.393, 0.624, 13.611], [-4.859, -2.2, 13.621], [-3.78, 5.295, 13.62], [-2.715, -0.323, 13.621], [-1.067, 4.339, 13.641], [-0.567, 1.537, 13.641], [-3.244, 2.505, 13.642], [-7.572, 3.084, 14.556], [-4.878, 2.189, 14.558], [-7.0, 0.302, 14.557], [-4.328, -0.632, 14.56], [-5.404, 4.97, 14.558], [-3.239, 6.847, 14.557], [-6.473, -2.527, 14.577], [-2.189, 1.237, 14.577], [-2.691, 4.06, 14.576], [-7.012, 0.299, 16.55], [-2.698, 4.045, 16.559], [-6.481, -2.518, 16.561], [-4.873, 2.173, 16.551], [-2.178, 1.234, 16.562], [-7.567, 3.092, 16.549], [-4.329, -0.636, 16.551], [-3.244, 6.845, 16.547], [-5.404, 4.969, 16.547], [-7.022, 0.296, 18.554], [-2.705, 4.034, 18.555], [-6.486, -2.507, 18.559], [-4.866, 2.163, 18.554], [-2.17, 1.233, 18.56], [-7.565, 3.1, 18.551], [-4.329, -0.635, 18.556], [-3.247, 6.843, 18.548], [-5.407, 4.971, 18.548], [-6.486, 1.854, 19.5], [-2.167, 5.595, 19.493], [-5.946, -0.95, 19.504], [-4.328, 3.723, 19.494], [-1.628, 2.789, 19.504], [-5.407, -3.756, 19.497], [-3.788, 0.92, 19.506], [-1.089, -0.016, 19.498], [-3.248, -1.884, 19.493], [-5.946, 3.413, 20.439], [-1.628, 7.152, 20.438], [-5.407, 0.608, 20.46], [-3.787, 5.283, 20.425], [-1.089, 4.349, 20.445], [-4.864, -2.199, 20.441], [-3.247, 2.48, 20.449], [-0.546, 1.541, 20.444], [-2.706, -0.329, 20.445], [-1.08, 4.354, 22.447], [-3.246, 2.476, 22.455], [-0.553, 1.543, 22.449], [-5.409, 0.608, 22.467], [-2.719, -0.319, 22.448], [-1.63, 7.147, 22.439], [-4.869, -2.199, 22.442], [-3.79, 5.279, 22.413], [-5.943, 3.4, 22.44]]}, "structure_relaxed_in_r2scan": {"lattice_angstrom": [[-1.619, 8.415, 0.0], [-6.478, -5.61, 0.0], [-2.227, -1.291, 39.417]], "species": ["O", "O", "O", "O", "O", "O", "O", "O", "O", "Co", "Co", "Co", "Co", "Co", "Co", "Co", "Co", "Co", "O", "O", "O", "O", "O", "O", "O", "O", "O", "Co", "Zn", "Zn", "O", "O", "O", "Zn", "O", "Zn", "O", "O", "O", "Zn", "Zn", "Zn", "Zn", "O", "O", "O", "O", "Zn", "O", "Zn", "Zn", "O", "O", "Zn", "Zn", "Zn", "O", "O", "O", "O", "O", "O", "O", "Zn", "Zn", "Zn", "Zn", "Zn", "Zn", "Zn", "O", "O", "O", "O", "O", "O", "O", "Zn", "Zn", "Zn", "Zn", "Zn", "Zn", "Zn", "O", "O", "O", "O", "O", "O", "O", "Zn", "Zn", "Zn", "Zn", "Zn", "Zn", "Zn", "O", "O", "O", "O", "O", "O", "O", "Zn", "Zn", "Zn", "Zn", "Zn", "Zn", "Zn", "O", "O", "O", "O", "O", "O", "O", "Zn", "Zn", "Zn", "Zn", "Zn", "Zn", "Zn", "O", "O", "O", "O", "O", "O", "O", "Zn", "Zn", "Zn", "Zn", "Zn", "Zn", "Zn", "O", "O", "O", "O", "O", "O", "O", "Zn", "Zn", "Zn", "Zn", "Zn", "Zn", "Zn", "O", "O", "O", "O", "O", "O", "O", "O", "O", "Co", "Co", "Co", "Co", "Co", "Co", "Co", "Co", "Co", "O", "O", "O", "O", "O", "O", "O", "O", "O", "Pd", "Pd", "Pd", "Pd", "Pd", "Pd", "Pd", "Pd", "Pd", "O", "O", "O", "O", "O", "O", "O", "O", "O", "Co", "Co", "Co", "Co", "Co", "Co", "Co", "Co", "Co", "O", "O", "O", "O", "O", "O", "O", "O", "O", "Pd", "Pd", "Pd", "Pd", "Pd", "Pd", "Pd", "Pd", "Pd"], "cartesian_positions_angstrom": [[-1.565, 6.57, -15.023], [-3.712, 4.676, -14.982], [-5.88, 2.826, -14.984], [-4.807, -2.771, -14.973], [-2.646, -0.908, -14.975], [-5.318, 0.044, -14.97], [-0.504, 0.983, -14.97], [-1.012, 3.768, -14.962], [-3.181, 1.902, -14.937], [-3.188, 6.241, -14.08], [-7.51, 2.538, -14.074], [-6.942, -0.271, -14.066], [-5.349, 4.38, -14.04], [-4.255, -1.217, -14.019], [-6.417, -3.088, -13.995], [-2.63, 3.445, -13.979], [-2.118, 0.655, -13.978], [-4.796, 1.601, -13.981], [-5.346, -4.348, -13.114], [-0.988, -0.696, -13.092], [-2.035, 5.114, -13.082], [-1.558, 2.2, -13.102], [-3.177, -2.509, -13.082], [-3.734, 0.339, -13.101], [-6.535, 1.293, -13.076], [-4.259, 3.164, -13.102], [-5.855, -1.488, -13.058], [-1.642, 6.581, -11.77], [-4.806, 4.854, -11.06], [-5.147, -0.936, -11.038], [-3.046, 5.821, -10.734], [-6.813, 0.131, -10.683], [-1.644, 8.116, -10.631], [-6.489, -3.913, -10.443], [-4.883, -2.784, -10.46], [-3.334, 1.868, -10.131], [-1.645, 2.7, -10.493], [-4.842, 3.015, -10.468], [-3.528, -0.017, -10.472], [-1.728, 4.51, -9.972], [-1.888, -0.83, -9.973], [-6.331, 1.964, -9.967], [-4.825, -2.782, -8.318], [-6.484, -3.828, -8.279], [-1.643, 4.653, -8.018], [-1.656, -0.915, -8.024], [-6.457, 1.866, -8.011], [-1.558, 2.722, -7.556], [-3.248, 1.865, -8.069], [-4.829, 2.873, -7.503], [-3.328, 0.001, -7.488], [-4.911, -0.917, -8.009], [-4.819, 4.7, -8.03], [-6.489, -0.019, -7.472], [-8.094, 2.816, -7.5], [-3.261, 5.619, -7.463], [-4.867, -2.808, -5.468], [-6.493, 0.007, -5.482], [-3.243, 0.008, -5.492], [-4.848, 2.808, -5.499], [-0.004, 0.001, -5.515], [-1.605, 2.785, -5.55], [-3.228, 5.613, -5.478], [-6.444, -3.727, -4.93], [-1.62, 4.646, -4.913], [-4.864, -0.972, -4.944], [-6.471, 1.88, -4.911], [-1.625, -0.925, -4.907], [-3.23, 1.878, -4.912], [-4.892, 4.699, -4.942], [-6.478, -3.74, -2.929], [-1.619, 4.675, -2.929], [-4.858, -0.935, -2.929], [-6.478, 1.87, -2.929], [-1.619, -0.935, -2.929], [-3.239, 1.87, -2.929], [-4.858, 4.675, -2.929], [-4.858, -2.805, -2.296], [-6.478, 0.0, -2.296], [-3.239, 0.0, -2.296], [-4.858, 2.805, -2.296], [0.0, 0.0, -2.296], [-1.619, 2.805, -2.296], [-3.239, 5.61, -2.296], [-4.858, -2.805, -0.316], [-6.478, 0.0, -0.316], [-3.239, 0.0, -0.316], [-4.858, 2.805, -0.316], [0.0, 0.0, -0.316], [-1.619, 2.805, -0.316], [-3.239, 5.61, -0.316], [-6.478, -3.74, 0.316], [-1.619, 4.675, 0.316], [-4.858, -0.935, 0.316], [-6.478, 1.87, 0.316], [-1.619, -0.935, 0.316], [-3.239, 1.87, 0.316], [-4.858, 4.675, 0.316], [-6.478, -3.74, 2.296], [-1.619, 4.675, 2.296], [-4.858, -0.935, 2.296], [-6.478, 1.87, 2.296], [-1.619, -0.935, 2.296], [-3.239, 1.87, 2.296], [-4.858, 4.675, 2.296], [-4.858, -2.805, 2.929], [-6.478, 0.0, 2.929], [-3.239, 0.0, 2.929], [-4.858, 2.805, 2.929], [0.0, 0.0, 2.929], [-1.619, 2.805, 2.929], [-3.239, 5.61, 2.929], [-4.856, -2.806, 4.905], [-6.481, -0.003, 4.908], [-3.24, -0.003, 4.905], [-4.856, 2.801, 4.908], [0.0, 0.002, 4.908], [-1.62, 2.803, 4.906], [-3.24, 5.61, 4.905], [-6.476, -3.736, 5.532], [-1.625, 4.672, 5.532], [-4.86, -0.937, 5.528], [-6.478, 1.868, 5.527], [-1.62, -0.935, 5.528], [-3.236, 1.864, 5.532], [-4.858, 4.672, 5.528], [-4.856, 4.668, 7.506], [-1.619, -0.932, 7.506], [-4.865, -0.939, 7.506], [-6.479, 1.867, 7.508], [-1.638, 4.671, 7.511], [-6.472, -3.726, 7.511], [-3.23, 1.853, 7.511], [-6.49, -0.01, 8.116], [-6.479, -5.599, 8.116], [-4.848, 2.796, 8.116], [-1.621, 2.802, 8.14], [-3.245, -0.016, 8.141], [-3.25, 5.618, 8.141], [-4.845, -2.804, 8.141], [-6.517, -0.013, 10.094], [-6.468, -5.576, 10.094], [-4.833, 2.772, 10.094], [-3.26, -0.049, 10.12], [-3.271, 5.645, 10.119], [-4.811, -2.803, 10.12], [-1.621, 2.801, 10.123], [-6.479, 1.866, 10.658], [-1.666, 4.695, 10.754], [-3.238, 1.815, 10.756], [-6.437, -3.717, 10.755], [-4.895, -0.945, 10.777], [-1.609, -0.906, 10.775], [-4.838, 4.643, 10.777], [-5.888, -0.961, 12.656], [-4.34, 3.783, 12.656], [-1.127, -0.054, 12.656], [-5.456, -3.759, 12.659], [-2.133, 5.556, 12.659], [-3.766, 0.971, 12.66], [-3.246, -1.882, 12.655], [-6.484, 1.858, 12.659], [-1.626, 2.792, 12.726], [-1.623, 7.139, 13.615], [-5.959, 3.421, 13.615], [-5.392, 0.621, 13.616], [-4.86, -2.2, 13.63], [-3.783, 5.293, 13.629], [-2.714, -0.326, 13.63], [-1.069, 4.338, 13.648], [-0.566, 1.536, 13.648], [-3.244, 2.501, 13.648], [-7.573, 3.083, 14.563], [-4.879, 2.188, 14.564], [-7.002, 0.302, 14.564], [-4.327, -0.633, 14.569], [-5.407, 4.971, 14.567], [-3.242, 6.843, 14.567], [-6.476, -2.524, 14.583], [-2.186, 1.235, 14.584], [-2.694, 4.055, 14.582], [-7.012, 0.299, 16.551], [-2.699, 4.044, 16.561], [-6.482, -2.516, 16.562], [-4.873, 2.175, 16.552], [-2.177, 1.235, 16.563], [-7.569, 3.092, 16.55], [-4.327, -0.633, 16.554], [-3.244, 6.843, 16.55], [-5.408, 4.971, 16.551], [-7.022, 0.296, 18.56], [-2.705, 4.034, 18.562], [-6.486, -2.507, 18.565], [-4.866, 2.164, 18.561], [-2.17, 1.233, 18.566], [-7.566, 3.101, 18.558], [-4.328, -0.635, 18.562], [-3.247, 6.843, 18.556], [-5.408, 4.971, 18.556], [-6.486, 1.855, 19.506], [-2.167, 5.595, 19.501], [-5.946, -0.95, 19.51], [-4.327, 3.724, 19.502], [-1.628, 2.79, 19.511], [-5.406, -3.755, 19.506], [-3.787, 0.92, 19.512], [-1.088, -0.015, 19.506], [-3.248, -1.884, 19.501], [-5.946, 3.413, 20.449], [-1.628, 7.152, 20.448], [-5.407, 0.609, 20.463], [-3.787, 5.284, 20.436], [-1.088, 4.35, 20.454], [-4.865, -2.198, 20.453], [-3.248, 2.48, 20.458], [-0.547, 1.542, 20.455], [-2.707, -0.329, 20.454], [-1.077, 4.356, 22.462], [-3.244, 2.476, 22.468], [-0.553, 1.545, 22.461], [-5.407, 0.61, 22.475], [-2.717, -0.316, 22.462], [-1.628, 7.152, 22.453], [-4.872, -2.197, 22.459], [-3.79, 5.281, 22.431], [-5.94, 3.4, 22.454]]}}], "notes_on_the_results": {"notes": ["a negative interface energy may mean that the two crystals gain by reacting, or may come from where a free chemical potential was put in its range. The barrier is that of the arrangements found, and another search could give a different one", "the search could add or remove atoms at the chemical potentials given, as if from a reservoir, and the interface energy includes what that gained; had the two crystals been their only source, with pure elements left over, the same cells would give 1.86 J/m², or less if those elements reacted in turn"]}, "run_times": ["structure search with the learned potential PET-MAD, 2 runs (99 to 226 atoms): 731 to 959 s each on 16 vCPUs (AMD EPYC).", "r²SCAN relaxation in our DFT code, 2 runs (99 to 226 atoms): 118 to 259 s each on 16 vCPUs (AMD EPYC).", "r²SCAN single point in our DFT code (99 atoms): 698 s on 16 vCPUs (Intel Xeon).", "r²SCAN single point in our DFT code (226 atoms): 413 s on 16 vCPUs (AMD EPYC)."]}